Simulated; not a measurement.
{"formula": "PSeS3", "space_group": "P2_1/c", "property": "band gap under pressure", "method": {"name": "r²SCAN+rVV10, from cells of slightly less and more volume with the shape and atoms relaxed, at 0 K", "program": "dft", "known_error": "In our tests of r²SCAN on nine mostly stiff crystals without moments, the gap's dE/d ln V was on average 1.0 eV from the measured one and its dE/dP 7 meV per GPa, though a soft crystal's error per GPa can be many times that."}, "notes": ["The remaining notes are on the crystal's structure and ground state.", "The gap in r²SCAN+rVV10 is typically 20 to 30% too narrow, by our tests."], "caution": "Some of these results are doubtful; see the notes after them.", "structure": {"cell": {"a": 6.576, "b": 9.328, "c": 9.723, "beta": 119.48}, "sites": [["P", "4e", 0.0891, 0.082, 0.0947], ["Se", "4e", 0.102, 0.6218, 0.1469], ["S", "4e", 0.195, 0.8218, 0.8896], ["S", "4e", 0.208, 0.2412, 0.9982], ["S", "4e", 0.3511, 0.0059, 0.2834]], "relaxed_in": "r²SCAN+rVV10", "starting_structure": "a calculated one from the Open Quantum Materials Database"}, "values": {"gap_slope_with_pressure_meV_per_GPa": null, "gap_slope_with_log_volume_eV": null, "least_direct_gap_slope_with_log_volume_eV": null, "hydrostatic_bulk_modulus_GPa": null}, "ground_state": {"method": "r²SCAN+rVV10", "program": "dft", "energy_above_hull_meV_per_atom": 64, "band_gap_eV": 1.85, "magnetic_order": "none"}, "notes_on_the_results": {"notes": ["Under pressure the cell's shape doesn't follow smoothly, so the numbers that follow may be far off, and don't count as results. With 2% less and more volume (steps of 0.02 in ln V), and the shape and atoms relaxed, the pressure changes by +0.31 and −0.26 GPa, which is a bulk modulus of 14.1 GPa. Each 1% of volume changes a by 0.58%, b by 0.24% and c by 0.31%, and the angles too. The r²SCAN+rVV10 gap changes by −24 meV when squeezed and by +20 meV when stretched, so dE/d ln V is 1.11 eV and dE/dP is −78.9 meV per GPa. The least direct gap changes by −25 meV when squeezed and by +21 meV when stretched, so its dE/d ln V is 1.16 eV and its dE/dP is −82.3 meV per GPa.", "The remaining notes are on the crystal's structure and ground state.", "The crystal's relaxation moved far from the starting structure."]}, "run_times": {"this_property": ["r²SCAN+rVV10 relaxation in a fixed cell, 9 runs (20 atoms, 84 k-points): from 22 s (1 step) to 1.9 min (8 steps) on 16 vCPUs (Intel Xeon), summing to 7.5 min.", "r²SCAN+rVV10 single point with band energies, 3 runs (20 atoms, 20 k-points): from 13 s (bands at 31 k-points) to 29 s (bands at 75 k-points) on 16 vCPUs (Intel Xeon), summing to 55 s.", "Together these used 2.3 vCPU-hours."]}}